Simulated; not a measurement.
{"formula": "HfMo2", "space_group": "Fd-3m", "property": "relaxed structure and formation energy", "method": {"name": "r²SCAN", "program": "dft", "known_error": "On alloys and other crystals with few anions or none in our tests, it missed measured formation enthalpies by 0.05 eV per atom and volumes by 1.5% on average."}, "notes": ["A learned potential took the relaxation's first steps, and DFT finished it. No distortion of lower symmetry was looked for, except any that an order of spins or orbitals brings, so the crystal may be unstable against one.", "The values with spin–orbit coupling rest on a further run, with no atom moved. All the others leave it out.", "The hull is built from a list of measured and predicted phases of these elements, in the same method. Most of those were relaxed by a learned potential and then loosely by DFT, which in a few left the potential's cell as it was.", "In our tests the cohesive energies of 22 transition metals missed by 0.4 eV per atom on average, and a compound carries its elements' errors in proportion.", "The states at the Fermi level are averaged over about 0.1 eV.", "The formation energy is relative to hcp Hf and bcc Mo."], "values": {"formation_energy_eV_per_atom": -0.166, "energy_above_hull_meV_per_atom": 0, "cohesive_energy_eV_per_atom": 6.04, "band_gap_eV": 0.0, "states_at_fermi_level_per_eV_per_atom": 0.47, "unenhanced_sommerfeld_coefficient_mJ_per_K2_per_mol_of_atoms": 1.12, "density_g_per_cm3": 11.43, "volume_Å3_per_atom": 17.94, "magnetic_order": "none", "formation_energy_with_spin_orbit_eV_per_atom": -0.168, "band_gap_with_spin_orbit_eV": 0.0, "states_at_fermi_level_with_spin_orbit_per_eV_per_atom": 0.47, "dimensions_of_bonding": 3, "is_polar": false, "nearest_neighbours_Å": {"Mo–Mo": 2.67, "Hf–Mo": 3.13}, "neighbours": {"Hf": "12 Mo at 3.13 Å and 4 Hf at 3.27 Å", "Mo": "6 Mo at 2.67 Å and 6 Hf at 3.13 Å [icosahedron]"}, "lowest_mixture_of_other_formulas": [{"formula": "HfMo3", "space_group": "Immm", "share_of_atoms": 0.889, "formation_energy_eV_per_atom": -0.055, "structure_is_by_analogy": true}, {"formula": "Hf", "share_of_atoms": 0.111}], "energy_above_that_mixture_meV_per_atom": -117}, "measured": ["Measured at an unlisted temperature: a = 7.545 Å (Rapp, Journal of the Less-Common Metals 21, 27, 1970; COD 1522747). The relaxed volume is 0.2% larger.", "Measured on HfMo2 (hP24 (Ni2Mn type), P63/mmc): band gap 0 eV (a metal, no gap).", "Measured on HfMo2 (Laves): band gap 0 eV (a metal, no gap).", "Measured on HfMo2 (phase not stated): density 11.5 g/cm³ (approximate).", "Measured: formation enthalpy -19.2 kJ/mol (powder, high-temperature direct synthesis calorimetry).", "Measured: formation enthalpy -19.2 kJ/mol, or -0.06633 eV/atom (powder, high-temperature direct synthesis calorimetry).", "Measured: volume 17.90 Å³/atom (diffraction).", "Measured: volume 17.97 Å³/atom (diffraction)."], "structure": {"origin_choice": 2, "cell": {"a": 7.551}, "sites": [["Hf", "8a", 0.125, 0.125, 0.125], ["Mo", "16d", 0.5, 0.5, 0.5]], "relaxed_in": "r²SCAN", "before_relaxation": {"source": "a measured one from the Crystallography Open Database", "space_group": "Fd-3m", "origin_choice": 2, "cell": {"a": 7.545}, "sites": [["Hf", "8a", 0.125, 0.125, 0.125], ["Mo", "16d", 0.5, 0.5, 0.5]]}}, "notes_on_the_results": {"notes": ["Another structure of this formula, one from the Materials Project in space group P6_3/mmc, lies 8 meV per atom above the crystal.", "The relaxed crystal is itself among the listed phases, one from the Materials Project, and the Materials Project or the COD lists a sample in its space group.", "No lower state came from starting with parallel spins."]}, "run_times": {"relaxation_and_ground_state": ["r²SCAN single point, 5 runs (6 atoms): from 2 s (7×7×7 k-mesh, light settings) to 8 s (7×7×7 k-mesh, spin-polarised, light settings) on 4 vCPUs (AMD EPYC), summing to 21 s.", "r²SCAN relaxation (6 atoms, 7×7×7 k-mesh, 4 steps): 10 s on 4 vCPUs (AMD EPYC).", "r²SCAN single point with band energies (6 atoms, 432 k-points, bands at 72 k-points): 4 s on 4 vCPUs (AMD EPYC).", "r²SCAN single point with density of states (6 atoms, 6×6×6 k-mesh, 12×12×12 k-mesh for the density of states): 4 s on 4 vCPUs (AMD EPYC).", "r²SCAN+SOC single point with density of states (6 atoms, 6×6×6 k-mesh, 12×12×12 k-mesh for the density of states): 31 s on 16 vCPUs (AMD EPYC).", "Together these used 11 vCPU-minutes."]}}